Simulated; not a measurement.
{"title": "Si in place of Ge, by its depth in Ge(111)-2×2 with adatoms", "sort": "surface segregation", "process": "epitaxy on Ge from the vapour, or its doping, pretreatment or contamination", "equation": "Si (deep) + Ge (shallow) → Si (shallow) + Ge (deep)", "surface": "Ge(111)-2×2 with adatoms: one adatom over a second-layer atom (the T4 site) and one rest atom in each 2×2 unit, as a model of the clean face's larger reconstruction. It is clean.", "series": [{"series": "surface segregation, as the face changes (dopant: Si; crystal: Ge; cover: none)", "what_changes": "the face", "here": "(111)-2×2 with adatoms"}, {"series": "surface segregation, as the dopant changes (crystal: Ge; face: (111)-2×2 with adatoms; cover: none)", "what_changes": "the dopant", "here": "Si"}], "method": {"slab": "The slab has 10 atomic layers, and was built at the bulk's r²SCAN+rVV10 lattice constants. Its lowest two layers are held, as is the underside's ending of H. The top's reconstruction and cover were chosen, and weren't tested against others. The dopant was relaxed from the lattice's sites. No other form, such as an interstitial, was searched for. For this record DFT relaxed all but the 36 held atoms of the slab's 135 (Ge₁₂₂SiH₁₂), in a periodic cell of 13.86 by 13.86 Å at 60° (1.66 nm²) that is 30 Å high.", "dft": "Plane-wave PAW DFT in our DFT code, with a cutoff of 510 eV (around which the plane waves fade out), a 2×2 mesh of k-points shifted from Γ by 0.5 and 0.5 of a step, Gaussian smearing of 0.02 eV and a dipole correction. Structures were converged on r²SCAN+rVV10's own forces, to 0.03 eV/Å unless a doubt says otherwise, by our optimiser, in which a learned potential only chooses the next point. Each energy is then a single point with a search for lower electronic states, magnetic ones included. The values in HSE06-D3(BJ), rev-vdW-DF2 and RPBE are such single points on r²SCAN+rVV10's structures, and not those methods' own minima or saddles. RPBE has no dispersion term, so can put a state that dispersion binds, as it does a large adsorbed molecule, far too high.", "search": "Each slab was relaxed by DFT from the built lattice, with no search for rebuilt forms, so a lower form may exist."}, "known_errors": ["This sort of step missed our check against measurements. Against 6 measured segregation enthalpies on Si(001) and Ge(001), r²SCAN+rVV10 was off by 0.29 eV on average (53% of their mean size), and too low in 4. On the same structures the error was 0.30 eV (53%) in HSE06-D3(BJ), 0.26 eV (47%) in rev-vdW-DF2, 0.28 eV (51%) in RPBE. Of 9 differences over 0.3 eV between those cases, r²SCAN+rVV10 had the right sign in 8, and was off by 0.39 eV (72%) on average. The references are all one laboratory's, from growth that may not have reached equilibrium, and no compound was checked.", "On our structures, mostly of non-metals, VASP's single points repeated 133 of r²SCAN+rVV10's barriers to 0.008 eV on average (1% of their mean size), and 159 reaction energies to 0.012 eV (1%). A finer k-mesh moved such values by under 0.01 eV on average (under 1%), and by 0.17 eV at most.", "Segregation energies can depend more on the k-mesh than that average, where the dopant gives a carrier. A dopant can also give its carrier to the surface's own states, and its energy then needn't have levelled off by the deep reference's layer.", "Energies are electronic ones, extrapolated to no smearing, with no zero-point, thermal or entropy terms and no spin–orbit coupling. They hold for this slab and coverage, and the slab's size wasn't varied for this case."], "values": [{"quantity": "segregation energy to an adatom's place", "definition": "The neutral slab's energy with the Si atom there, less that with it in the sixth atomic layer, so it's negative where the shallower site is favoured. There is one Si atom to 166 Å² of the face, so neither state is the dilute bulk's. Where a layer has several such sites, the lowest counts.", "eV": {"r²SCAN+rVV10": 0.37, "HSE06-D3(BJ)": 0.4, "rev-vdW-DF2": 0.44, "RPBE": 0.45}, "agreement": "The slab's 3 methods with dispersion agree on the sign, and span 0.07 eV, or 19% of r²SCAN+rVV10's value. RPBE, without dispersion, has the same sign as r²SCAN+rVV10."}, {"quantity": "segregation energy to the top atomic layer (a site that bears an adatom)", "definition": "As for the value before, at this site.", "eV": {"r²SCAN+rVV10": 0.16, "HSE06-D3(BJ)": 0.17, "rev-vdW-DF2": 0.18, "RPBE": 0.17}, "agreement": "The slab's 3 methods with dispersion agree on the sign, and span 0.02 eV, or 12% of r²SCAN+rVV10's value. RPBE, without dispersion, has the same sign as r²SCAN+rVV10."}, {"quantity": "segregation energy to the top atomic layer (a threefold site)", "definition": "As for the value before, at this site.", "eV": {"r²SCAN+rVV10": 0.36, "HSE06-D3(BJ)": 0.34, "rev-vdW-DF2": 0.38, "RPBE": 0.38}, "agreement": "The slab's 3 methods with dispersion agree on the sign, and span 0.04 eV, or 11% of r²SCAN+rVV10's value. RPBE, without dispersion, has the same sign as r²SCAN+rVV10."}, {"quantity": "segregation energy to the second atomic layer", "definition": "As for the value before, at this site.", "eV": {"r²SCAN+rVV10": -0.03, "HSE06-D3(BJ)": -0.03, "rev-vdW-DF2": 0.01, "RPBE": -0.01}, "agreement": "The slab's 3 methods with dispersion lie on both sides of zero, and span 0.04 eV."}, {"quantity": "segregation energy to the third atomic layer", "definition": "As for the value before, at this site.", "eV": {"r²SCAN+rVV10": -0.01, "HSE06-D3(BJ)": -0.01, "rev-vdW-DF2": 0.0, "RPBE": -0.01}, "agreement": "The slab's 3 methods with dispersion span 0.01 eV."}], "states": {"about": "All of these are r²SCAN+rVV10's, unless a key names another method. An atom's number is its place in the cell, and a bonded neighbour is any atom within about 1.3 times the sum of the covalent radii, which at a saddle can be a mere contact. Bader's charges are left out where their basins were doubtful, and on a slab with covalent bonds between like atoms, where their signs can mislead. Löwdin's are on another scale, and are too positive by the electrons that their orbitals miss, as their mean shows. A slab's gap and edges are those of the whole thin slab at its k-points, surface states and underside included, so they aren't the material's own. Those points omit Γ, so they can overstate even the slab's gap, and serve only to compare states. The dipole is the whole cell's, and is positive where its positive end is on top.", "each": [{"state": "Si in an adatom's place", "formula": "Ge₁₂₂SiH₁₂", "forms_relaxed_by_dft": 1, "bonded_neighbours_Å": {"Si134": "Ge16 2.50, Ge2 2.53, Ge4 2.53, Ge6 2.53"}, "loewdin_charges_e": {"Si134": 0.17, "mean of all atoms": 0.03}, "gap_eV": {"r²SCAN+rVV10": 0.6, "HSE06-D3(BJ)": 0.86}, "band_edges_from_the_vacuum_eV": {"r²SCAN+rVV10": {"highest_filled": -4.84, "lowest_empty": -4.25}, "HSE06-D3(BJ)": {"highest_filled": -4.91, "lowest_empty": -4.04}}, "dipole_e_Å": -0.3, "positions_Å": "Ge2 9.30 0.11 21.30; Ge4 12.57 2.00 21.30; Ge6 9.30 3.90 21.30; Ge16 10.39 2.01 20.08; Si134 10.39 2.00 22.58"}, {"state": "Si in the top atomic layer (a site that bears an adatom)", "formula": "Ge₁₂₂SiH₁₂", "forms_relaxed_by_dft": 1, "bonded_neighbours_Å": {"Si6": "Ge16 2.42, Ge20 2.46, Ge17 2.46, Ge134 2.58"}, "loewdin_charges_e": {"Si6": 0.11, "mean of all atoms": 0.03}, "gap_eV": {"r²SCAN+rVV10": 0.6, "HSE06-D3(BJ)": 0.87}, "band_edges_from_the_vacuum_eV": {"r²SCAN+rVV10": {"highest_filled": -4.82, "lowest_empty": -4.22}, "HSE06-D3(BJ)": {"highest_filled": -4.89, "lowest_empty": -4.02}}, "dipole_e_Å": -0.28, "positions_Å": "Si6 9.30 3.90 21.26; Ge16 10.36 2.05 20.11; Ge17 6.89 3.86 20.78; Ge20 10.53 5.96 20.78; Ge134 10.37 2.05 22.70"}, {"state": "Si in the top atomic layer (a threefold site)", "formula": "Ge₁₂₂SiH₁₂", "forms_relaxed_by_dft": 1, "bonded_neighbours_Å": {"Si3": "Ge14 2.41, Ge15 2.42, Ge17 2.42"}, "loewdin_charges_e": {"Si3": -0.07, "mean of all atoms": 0.03}, "gap_eV": {"r²SCAN+rVV10": 0.61, "HSE06-D3(BJ)": 0.88}, "band_edges_from_the_vacuum_eV": {"r²SCAN+rVV10": {"highest_filled": -4.86, "lowest_empty": -4.25}, "HSE06-D3(BJ)": {"highest_filled": -4.92, "lowest_empty": -4.05}}, "dipole_e_Å": -0.31, "positions_Å": "Si3 5.77 2.00 21.93; Ge14 6.83 0.17 20.77; Ge15 3.65 2.01 20.77; Ge17 6.83 3.84 20.77"}, {"state": "Si in the second atomic layer", "formula": "Ge₁₂₂SiH₁₂", "forms_relaxed_by_dft": 2, "bonded_neighbours_Å": {"Si16": "Ge28 2.36, Ge6 2.44, Ge2 2.44, Ge4 2.44, Ge134 2.54"}, "loewdin_charges_e": {"Si16": 0.11, "mean of all atoms": 0.03}, "gap_eV": {"r²SCAN+rVV10": 0.58, "HSE06-D3(BJ)": 0.85}, "band_edges_from_the_vacuum_eV": {"r²SCAN+rVV10": {"highest_filled": -4.83, "lowest_empty": -4.25}, "HSE06-D3(BJ)": {"highest_filled": -4.88, "lowest_empty": -4.04}}, "dipole_e_Å": -0.28, "positions_Å": "Ge2 9.30 0.12 21.25; Ge4 12.57 2.00 21.25; Ge6 9.30 3.90 21.25; Si16 10.39 2.01 20.16; Ge28 10.39 2.00 17.80; Ge134 10.39 2.00 22.70"}, {"state": "Si in the third atomic layer", "formula": "Ge₁₂₂SiH₁₂", "forms_relaxed_by_dft": 2, "bonded_neighbours_Å": {"Si28": "Ge16 2.33, Ge38 2.39, Ge40 2.39, Ge42 2.39"}, "loewdin_charges_e": {"Si28": 0.19, "mean of all atoms": 0.03}, "gap_eV": {"r²SCAN+rVV10": 0.6, "HSE06-D3(BJ)": 0.87}, "band_edges_from_the_vacuum_eV": {"r²SCAN+rVV10": {"highest_filled": -4.81, "lowest_empty": -4.22}, "HSE06-D3(BJ)": {"highest_filled": -4.87, "lowest_empty": -4.01}}, "dipole_e_Å": -0.27, "positions_Å": "Ge16 10.39 2.01 20.11; Si28 10.39 2.00 17.78; Ge38 11.57 -0.03 17.32; Ge40 8.05 2.00 17.32; Ge42 11.57 4.03 17.32"}, {"state": "Si in the sixth atomic layer", "formula": "Ge₁₂₂SiH₁₂", "forms_relaxed_by_dft": 2, "bonded_neighbours_Å": {"Si63": "Ge75 2.39, Ge53 2.40, Ge52 2.40, Ge49 2.40"}, "loewdin_charges_e": {"Si63": 0.13, "mean of all atoms": 0.03}, "gap_eV": {"r²SCAN+rVV10": 0.6, "HSE06-D3(BJ)": 0.87}, "band_edges_from_the_vacuum_eV": {"r²SCAN+rVV10": {"highest_filled": -4.82, "lowest_empty": -4.22}, "HSE06-D3(BJ)": {"highest_filled": -4.88, "lowest_empty": -4.01}}, "dipole_e_Å": -0.28, "positions_Å": "Ge49 4.65 0.06 14.84; Ge52 8.02 2.00 14.84; Ge53 4.65 3.94 14.84; Si63 5.77 2.00 13.98; Ge75 5.77 2.00 11.60"}]}, "run_times": ["r²SCAN+rVV10 relaxation in our DFT code, with the learned potential PET-MAD choosing the steps, 9 runs (135 atoms): 315 to 787 s each on 16 vCPUs (AMD EPYC, AMD EPYC 9755, Intel Xeon, Intel Xeon 6975P-C).", "r²SCAN+rVV10 single point in our DFT code, with a search for lower electronic states, 9 runs (135 atoms): 396 to 907 s each on 16 vCPUs (AMD EPYC, Intel Xeon).", "rev-vdW-DF2 single point in our DFT code, with a search for lower electronic states, 6 runs (135 atoms): 305 to 1,144 s each on 16 vCPUs (AMD EPYC, Intel Xeon).", "RPBE single point in our DFT code, with a search for lower electronic states, 6 runs (135 atoms): 355 to 540 s each on 16 vCPUs (AMD EPYC, Intel Xeon).", "HSE06-D3(BJ) single point in our DFT code, with a search for lower electronic states, 6 runs (135 atoms): 1,096 to 2,820 s each on 32 vCPUs (AMD EPYC 9755, Intel Xeon)."]}